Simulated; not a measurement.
{"series": "The P–Pd system: Hall coefficients", "what_changes": "the structure, and the share of Pd where the formulas differ", "about": "These values are gathered from the members' own records, and the series may have further members that aren't given here. A pair of members is compared in the methods that have both. The methods disagree on it if two put it in opposite orders, each by more than any stated margin, and it's otherwise too close to tell if one is within that margin. Signs are counted likewise. A percentage is null where the mean size is within the margin. Agreement between methods doesn't show that they're right.", "quantities": [{"quantity": "the mean weak-field Hall coefficient at 295 K, for equal mean free paths, in 1e-10 m³/C", "methods_and_checks": ["Plane-wave PAW DFT, on perfect crystals at zero pressure, some of which may really be disordered, or stable only at another pressure or temperature. The main method is r²SCAN. Every method takes the main one's 0 K lattice. The transport is semiclassical, and the scattering isn't calculated: all states are assumed to have equal paths. The mean is a third of the Hall tensor's trace, and is negative for electrons. Our Hall coefficients missed their lab check, which was fixed beforehand for equal paths. In 15 nonmagnetic compounds at room temperature, two of them silicides and none an aluminide, the main method's differed from the measured ones by a median 59%, with one sign wrong, and 5 of 14 elements' signs were wrong too. For equal times the compounds' differed by 57%, with no sign wrong. With the phonons' own scattering they differed by 39%, with no sign wrong, in the 14 that gave a value. Most of the measurements are of films or were read off figures, and three doubtful ones were left out. Other studies of three of our worst misses, which we looked for only afterwards, differ from those used by up to tenfold and lie nearer to ours, so these figures may overstate our errors up to twofold."], "members": [{"member": "PdP3 (Im-3)", "note": "In HSE06 the program warned of a possible lower state, with a gap or unpaired spins, though true metals can get that warning too. None was searched for.", "r²SCAN": 4.31, "PBEsol": 3.83, "LAK": 5.18, "HSE06": 5.13, "r²SCAN with spin–orbit coupling": 4.22}, {"member": "Pd7P3 (R-3)", "note": "In HSE06 the program warned of a possible lower state, with a gap or unpaired spins, though true metals can get that warning too. None was searched for. The mean Hall coefficient's sign depends on the scattering: r²SCAN's for equal paths is the opposite of that for equal times, and so may be wrong. In r²SCAN its bands' parts of the mean Hall coefficient for equal paths nearly cancel, so unequal scattering could change even its sign.", "r²SCAN": 1.62, "PBEsol": 1.06, "LAK": 1.98, "HSE06": 2.17, "r²SCAN with spin–orbit coupling": 0.929}, {"member": "Pd3P (Pnma)", "note": "In HSE06 the program warned of a possible lower state, with a gap or unpaired spins, though true metals can get that warning too. None was searched for. In r²SCAN its bands' parts of the mean Hall coefficient for equal paths nearly cancel, so unequal scattering could change even its sign.", "r²SCAN": -0.664, "PBEsol": -0.426, "LAK": -0.858, "HSE06": -0.588, "r²SCAN with spin–orbit coupling": -0.149}, {"member": "Pd15P2 (R-3)", "note": "In HSE06 the program warned of a possible lower state, with a gap or unpaired spins, though true metals can get that warning too. None was searched for. The mean Hall coefficient's sign depends on the scattering: r²SCAN's for equal paths is the opposite of that for equal times, and so may be wrong. In r²SCAN its bands' parts of the mean Hall coefficient for equal paths nearly cancel, so unequal scattering could change even its sign. In LAK the Hall tensor's terms change sharply with energy, which our row of energies may not resolve, so at 295 K it may be 10% off or more.", "r²SCAN": 0.146, "PBEsol": -0.321, "LAK": 0.114, "HSE06": 0.627, "r²SCAN with spin–orbit coupling": -0.197}], "agreement": {"margin": 0.05, "all methods": {"on_each_member's_sign": {"agree": 3, "disagree": 1}, "on_each_pair's_order": {"agree": 5, "disagree": 0, "too_close_to_tell": 1}}, "PBEsol against r²SCAN": {"on_each_member's_sign": {"agree": 3, "disagree": 1}, "on_each_pair's_order": {"agree": 6, "disagree": 0}, "mean_difference": -0.317, "mean_absolute_difference_as_percent_of_the_mean_size": 25.9, "mean_absolute_difference_in_changes_between_members_as_percent_of_their_mean_size": 14.7}, "LAK against r²SCAN": {"on_each_member's_sign": {"agree": 4, "disagree": 0}, "on_each_pair's_order": {"agree": 6, "disagree": 0}, "mean_difference": 0.251, "mean_absolute_difference_as_percent_of_the_mean_size": 21.6, "mean_absolute_difference_in_changes_between_members_as_percent_of_their_mean_size": 21.9}, "HSE06 against r²SCAN": {"on_each_member's_sign": {"agree": 4, "disagree": 0}, "on_each_pair's_order": {"agree": 6, "disagree": 0}, "mean_difference": 0.482, "mean_absolute_difference_as_percent_of_the_mean_size": 28.6, "mean_absolute_difference_in_changes_between_members_as_percent_of_their_mean_size": 14.0}, "r²SCAN with spin–orbit coupling against r²SCAN": {"on_each_member's_sign": {"agree": 3, "disagree": 1}, "on_each_pair's_order": {"agree": 5, "disagree": 0, "too_close_to_tell": 1}, "mean_difference": -0.152, "mean_absolute_difference_as_percent_of_the_mean_size": 24.3, "mean_absolute_difference_in_changes_between_members_as_percent_of_their_mean_size": 23.6}}}, {"quantity": "the mean weak-field Hall coefficient at 295 K, for equal relaxation times, in 1e-10 m³/C", "methods_and_checks": ["Plane-wave PAW DFT, on perfect crystals at zero pressure, some of which may really be disordered, or stable only at another pressure or temperature. The main method is r²SCAN. Every method takes the main one's 0 K lattice. The transport is semiclassical, and the scattering isn't calculated: all states are assumed to have equal times. The mean is a third of the Hall tensor's trace, and is negative for electrons. Our Hall coefficients missed their lab check, which was fixed beforehand for equal paths. In 15 nonmagnetic compounds at room temperature, two of them silicides and none an aluminide, the main method's differed from the measured ones by a median 59%, with one sign wrong, and 5 of 14 elements' signs were wrong too. For equal times the compounds' differed by 57%, with no sign wrong. With the phonons' own scattering they differed by 39%, with no sign wrong, in the 14 that gave a value. Most of the measurements are of films or were read off figures, and three doubtful ones were left out. Other studies of three of our worst misses, which we looked for only afterwards, differ from those used by up to tenfold and lie nearer to ours, so these figures may overstate our errors up to twofold."], "members": [{"member": "PdP3 (Im-3)", "note": "In HSE06 the program warned of a possible lower state, with a gap or unpaired spins, though true metals can get that warning too. None was searched for.", "r²SCAN": 4.57, "PBEsol": 4.14, "LAK": 5.48, "HSE06": 4.83, "r²SCAN with spin–orbit coupling": 5.17}, {"member": "Pd7P3 (R-3)", "note": "In HSE06 the program warned of a possible lower state, with a gap or unpaired spins, though true metals can get that warning too. None was searched for. The mean Hall coefficient's sign depends on the scattering: r²SCAN's for equal paths is the opposite of that for equal times, and so may be wrong. In r²SCAN its bands' parts of the mean Hall coefficient for equal paths nearly cancel, so unequal scattering could change even its sign.", "r²SCAN": -4.41, "PBEsol": -3.89, "LAK": -4.6, "HSE06": -4.58, "r²SCAN with spin–orbit coupling": -5.2}, {"member": "Pd3P (Pnma)", "note": "In HSE06 the program warned of a possible lower state, with a gap or unpaired spins, though true metals can get that warning too. None was searched for. In r²SCAN its bands' parts of the mean Hall coefficient for equal paths nearly cancel, so unequal scattering could change even its sign.", "r²SCAN": -1.06, "PBEsol": -0.721, "LAK": -1.14, "HSE06": -0.943, "r²SCAN with spin–orbit coupling": -0.517}, {"member": "Pd15P2 (R-3)", "note": "In HSE06 the program warned of a possible lower state, with a gap or unpaired spins, though true metals can get that warning too. None was searched for. The mean Hall coefficient's sign depends on the scattering: r²SCAN's for equal paths is the opposite of that for equal times, and so may be wrong. In r²SCAN its bands' parts of the mean Hall coefficient for equal paths nearly cancel, so unequal scattering could change even its sign. In LAK the Hall tensor's terms change sharply with energy, which our row of energies may not resolve, so at 295 K it may be 10% off or more.", "r²SCAN": -5.44, "PBEsol": -5.08, "LAK": -6.45, "HSE06": -5.76, "r²SCAN with spin–orbit coupling": -6.01}], "agreement": {"margin": 0.05, "all methods": {"on_each_member's_sign": {"agree": 4, "disagree": 0}, "on_each_pair's_order": {"agree": 6, "disagree": 0}}, "PBEsol against r²SCAN": {"on_each_member's_sign": {"agree": 4, "disagree": 0}, "on_each_pair's_order": {"agree": 6, "disagree": 0}, "mean_difference": 0.197, "mean_absolute_difference_as_percent_of_the_mean_size": 10.7, "mean_absolute_difference_in_changes_between_members_as_percent_of_their_mean_size": 8.6}, "LAK against r²SCAN": {"on_each_member's_sign": {"agree": 4, "disagree": 0}, "on_each_pair's_order": {"agree": 6, "disagree": 0}, "mean_difference": -0.0925, "mean_absolute_difference_as_percent_of_the_mean_size": 14.1, "mean_absolute_difference_in_changes_between_members_as_percent_of_their_mean_size": 17.6}, "HSE06 against r²SCAN": {"on_each_member's_sign": {"agree": 4, "disagree": 0}, "on_each_pair's_order": {"agree": 6, "disagree": 0}, "mean_difference": -0.0282, "mean_absolute_difference_as_percent_of_the_mean_size": 5.6, "mean_absolute_difference_in_changes_between_members_as_percent_of_their_mean_size": 6.1}, "r²SCAN with spin–orbit coupling against r²SCAN": {"on_each_member's_sign": {"agree": 4, "disagree": 0}, "on_each_pair's_order": {"agree": 6, "disagree": 0}, "mean_difference": -0.0542, "mean_absolute_difference_as_percent_of_the_mean_size": 16.2, "mean_absolute_difference_in_changes_between_members_as_percent_of_their_mean_size": 15.8}}}, {"quantity": "the transverse magnetoresistance at 295 K, in 10 T and for a path of 10 nm, in %", "methods_and_checks": ["Plane-wave PAW DFT, on perfect crystals at zero pressure, some of which may really be disordered, or stable only at another pressure or temperature. The main method is r²SCAN. Every method takes the main one's 0 K lattice. The transport is semiclassical, and the scattering isn't calculated: all states are assumed to have equal paths. It's a mean over three axes at right angles, and has no lab check."], "members": [{"member": "PdP3 (Im-3)", "note": "In HSE06 the program warned of a possible lower state, with a gap or unpaired spins, though true metals can get that warning too. None was searched for.", "r²SCAN": 3.5, "PBEsol": 3.8, "LAK": 3.3, "HSE06": 3.6, "r²SCAN with spin–orbit coupling": 3.3}, {"member": "Pd7P3 (R-3)", "note": "In HSE06 the program warned of a possible lower state, with a gap or unpaired spins, though true metals can get that warning too. None was searched for.", "r²SCAN": 3.3, "PBEsol": 3.1, "LAK": 3.3, "HSE06": 3.3, "r²SCAN with spin–orbit coupling": 2.7}, {"member": "Pd3P (Pnma)", "note": "In HSE06 the program warned of a possible lower state, with a gap or unpaired spins, though true metals can get that warning too. None was searched for.", "r²SCAN": 2.1, "PBEsol": 2.1, "LAK": 2.0, "HSE06": 1.9, "r²SCAN with spin–orbit coupling": 2.7}, {"member": "Pd15P2 (R-3)", "note": "In HSE06 the program warned of a possible lower state, with a gap or unpaired spins, though true metals can get that warning too. None was searched for.", "r²SCAN": 4.2, "PBEsol": 4.1, "LAK": 4.2, "HSE06": 4.2, "r²SCAN with spin–orbit coupling": 3.9}], "agreement": {"margin": 0.01, "all methods": {"on_each_member's_sign": {"agree": 4, "disagree": 0}, "on_each_pair's_order": {"agree": 4, "disagree": 0, "too_close_to_tell": 2}}, "PBEsol against r²SCAN": {"on_each_member's_sign": {"agree": 4, "disagree": 0}, "on_each_pair's_order": {"agree": 6, "disagree": 0}, "mean_difference": 0.0, "mean_absolute_difference_as_percent_of_the_mean_size": 4.6, "mean_absolute_difference_in_changes_between_members_as_percent_of_their_mean_size": 24.6}, "LAK against r²SCAN": {"on_each_member's_sign": {"agree": 4, "disagree": 0}, "on_each_pair's_order": {"agree": 5, "disagree": 0, "too_close_to_tell": 1}, "mean_difference": -0.075, "mean_absolute_difference_as_percent_of_the_mean_size": 2.3, "mean_absolute_difference_in_changes_between_members_as_percent_of_their_mean_size": 10.8}, "HSE06 against r²SCAN": {"on_each_member's_sign": {"agree": 4, "disagree": 0}, "on_each_pair's_order": {"agree": 6, "disagree": 0}, "mean_difference": -0.025, "mean_absolute_difference_as_percent_of_the_mean_size": 2.3, "mean_absolute_difference_in_changes_between_members_as_percent_of_their_mean_size": 13.8}, "r²SCAN with spin–orbit coupling against r²SCAN": {"on_each_member's_sign": {"agree": 4, "disagree": 0}, "on_each_pair's_order": {"agree": 5, "disagree": 0, "too_close_to_tell": 1}, "mean_difference": -0.125, "mean_absolute_difference_as_percent_of_the_mean_size": 13.0, "mean_absolute_difference_in_changes_between_members_as_percent_of_their_mean_size": 56.9}}}]}